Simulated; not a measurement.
{"formula": "Bi2CoPdO6", "space_group": "P2_1/c", "property": "orbital make-up of the electronic states", "method": {"name": "r²SCAN+U (U = 2.3 eV on Co), with Löwdin's projections of the states", "program": "our DFT code", "known_error": "In our tests on eleven compounds of Cr to Ni, VASP's U, which acts on other orbitals than our DFT code's, gave the d states 1 to 9 points more of the valence edge, in one made the lowest empty state another band's, and moved the d states' centre up by up to 0.4 eV and the anion's p down by up to 0.6 in the five where those were compared, while another choice of orbitals often changes a share by 10 to 60% of itself."}, "notes": ["Our DFT code projects the states on free atoms' orbitals, made orthogonal by Löwdin's method, and our own script averages over energy, so counts and shares are approximate.", "A shell's centre is the mean energy of the middle 80% of its filled states, over all its element's atoms, and its marks are the means around their 10% and 90% points. Its count includes its share of the bonds, so a formally empty shell has one too.", "What a shell has below the lowest energy that is counted, as in the 2s bands of N, O and F, is left out, so its count can be short.", "Energies are from the valence-band top, and states are counted down to −12 eV, or −17 for Bi 6s. A shell may have gaps between its marks, so its centre is a mean and needn't be a level. Weight in a distant band can pull a mark far out, and the centre too.", "The U lowers the filled states of the shell that it acts on and raises the empty ones, so these figures depend on its size.", "The shares of the highest filled and the lowest empty state are means over any states that are degenerate with them. Those within 0.3 eV can differ, since a flatter band nearby can outweigh that state.", "The rest of the states lies in shells that aren't named, such as most elements' outer s, or in no orbital, as between the atoms. Most metals' empty p shells aren't projected on, so their neighbours' counts and shares take in part of that weight.", "These states are calculated without spin–orbit coupling, which would split Bi 6p.", "The remaining notes are on the crystal's structure and ground state.", "In our tests on oxides, the gap in r²SCAN with a U missed measured ones by 0.5 eV on average, and was about as often too wide as too narrow.", "r²SCAN+U can choose the wrong magnetic order, or give one to a crystal that really has none."], "caution": "The crystal's structure or ground state is in some doubt; see the notes after the results.", "structure": {"cell": {"a": 5.441, "b": 5.799, "c": 9.459, "beta": 124.33}, "sites": [["Bi", "4e", 0.2459, 0.0618, 0.7363], ["Co", "2a", 0, 0, 0], ["Pd", "2d", 0.5, 0, 0.5], ["O", "4e", 0.1525, 0.0376, 0.2542], ["O", "4e", 0.2121, 0.6798, 0.0301], ["O", "4e", 0.3612, 0.2137, 0.0606]], "relaxed_in": "r²SCAN+U (U = 2.3 eV on Co)", "starting_structure": "a calculated one from the Open Quantum Materials Database"}, "values": {"filled_shells": {"Bi 6s": {"electrons_per_atom": 1.8, "centre_eV": -8.67, "lower_mark_eV": -10.5, "upper_mark_eV": -1.2}, "Bi 6p": {"electrons_per_atom": 1.3, "centre_eV": -4.16, "lower_mark_eV": -6.3, "upper_mark_eV": -1.6}, "Co 3d": {"electrons_per_atom": 7.1, "centre_eV": -3.2, "lower_mark_eV": -5.8, "upper_mark_eV": -0.9}, "Pd 4d": {"electrons_per_atom": 8.0, "centre_eV": -4.06, "lower_mark_eV": -6.4, "upper_mark_eV": -1.2}, "O 2p": {"electrons_per_atom": 5.0, "centre_eV": -3.36, "lower_mark_eV": -6.3, "upper_mark_eV": -0.9}}, "shares_within_0.3_eV_of_the_valence_band_top_percent": {"O 2p": 65, "Pd 4d": 12, "Bi 6s": 11, "Co 3d": 8, "Bi 6p": 2, "the rest": 2}, "shares_within_0.3_eV_of_the_conduction_band_bottom_percent": {"Pd 4d": 40, "O 2p": 39, "Bi 6p": 5, "Co 3d": 4, "Bi 6s": 1, "the rest": 12}, "shares_of_the_highest_filled_state_percent": {"O 2p": 64, "Pd 4d": 12, "Bi 6s": 12, "Co 3d": 9, "Bi 6p": 2, "the rest": 3}, "shares_of_the_lowest_empty_state_percent": {"Pd 4d": 41, "O 2p": 36, "Bi 6p": 6, "Co 3d": 2, "the rest": 15}}, "ground_state": {"method": "r²SCAN+U", "program": "our DFT code", "energy_above_hull_meV_per_atom": 53, "magnetic_order": "antiferromagnetic"}, "notes_on_the_results": {"notes": ["The remaining notes are on the crystal's structure and ground state.", "The electrons with a U may settle in several states, and this is the lowest that a search found in this cell."]}, "run_times": {"this_property": ["Our DFT code, r²SCAN+U single point with density of states (40 atoms, 45 k-points, 490-point k-mesh for the density of states, spin-polarised): 3.3 min on 16 vCPUs (AMD EPYC)."]}}